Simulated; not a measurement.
{"material": "amorphous Sn₆₀In₄₀ oxide", "family": "amorphous oxide semiconductors", "design": {"base": "Sn", "second": "In", "second_percent": 40, "third": null, "third_percent": 0, "fourth": null, "fourth_percent": 0}, "nominal_atomic_percent": {"In": 14.29, "O": 64.29, "Sn": 21.43}, "method": "One cell of this glass, which learned potentials quenched from the melt and DFT then relaxed. One cell's values scatter about the glass's. Springs kept the hot anions from pairing. So fast a quench leaves more disorder than a real glass has, and the composition may really crystallise or unmix. VASP then calculated the cells in r²SCAN+rVV10 at one k-point, without spin. A learned potential proposes how the ions follow a strain or a field, and directions in which it slides are pinned. That can leave one cell's modulus a fifth too high. The moduli are Voigt's averages, an upper bound. Neighbours are counted within 1.32 times the cation's usual distance to its three nearest anions, and their means are over the cations. The mean bond length averages each kind of bond's median. The formation energy is from the elements' crystals and molecules, with no correction. The electrons' responses are plain r²SCAN's. The spectrum is of independent electrons on a finer mesh, with the empty bands raised by HSE06's shift. Tauc's line is fitted where α is 30,000 to 200,000 per cm, and no gap is given where it ends well below the cells' lowest transitions. The index is at 633 nm, from ε∞ in a finite field, with that spectrum's dispersion.", "check_against_measurements": {"summary": "Against measurements on dense films and bulk glasses of oxides and oxynitrides, this method's mean error, and its root-mean-square error in a change, were: density 1% low and 5% (45 cases); Young's modulus 18% low and 21% (29 cases); index 1% high and 3% (34 cases); dielectric constant κ 3% low and 37% (76 cases); Tauc gap 13% low and 23% (31 cases, and 1 with no value). Over amorphous materials of all sorts, they were 1% high and 2% for 50 bond lengths, and 1% high and 13% for 53 coordination numbers. No formation energy or thermal conductivity was compared.", "properties": {"density": {"bar": "met", "least_change_taken_as_resolved": "12%"}, "Young's modulus": {"bar": "missed, with an error in a change of 21% (23% among films), against a bar of 11% and 64% for predicting no change", "least_change_taken_as_resolved": "26%"}, "refractive index": {"bar": "missed, with an error in a change of 4.1% among films, against a bar of 3.5% and 19% for predicting no change", "least_change_taken_as_resolved": "7%"}, "dielectric constant κ": {"bar": "missed, with an error in a change of 37% (45% among films), against a bar of 15% and 90% for predicting no change", "least_change_taken_as_resolved": "57%"}, "mean bond length": {"bar": "missed, with an error in a change of 2.7% among films, against a bar of 2% and 22% for predicting no change", "least_change_taken_as_resolved": "4%"}, "mean coordination number": {"bar": "missed, with an error in a change of 13% (15% among films), against a bar of 10% and 69% for predicting no change", "least_change_taken_as_resolved": "17%"}}}, "atoms_in_the_cell": {"In": 14, "O": 63, "Sn": 21}, "density_g_per_cm3": 6.547, "youngs_modulus_gpa": 109.142, "mean_coordination": 5.771, "mean_bond_length_angstrom": 2.103, "formation_energy_ev_per_atom": -1.747, "static_dielectric_constant": 14.306, "tauc_gap_ev": 2.135, "bulk_modulus_gpa": 97.315, "shear_modulus_gpa": 41.559, "hse06_gap_between_levels_at_gamma_ev": 1.783, "failures": [], "structure_from_the_learned_potential": {"cubic_cell_side_angstrom": 10.906, "positions_angstrom": {"In": [[10.439, 9.572, 5.937], [0.439, 7.654, 9.402], [2.798, 8.144, 7.118], [5.377, 7.658, 9.953], [10.237, 3.074, 6.87], [2.556, 4.942, 8.221], [3.839, 1.592, 0.854], [3.256, 7.838, 1.971], [10.841, 10.323, 0.703], [8.302, 7.84, 0.168], [6.691, 10.731, 0.637], [4.948, 10.714, 3.7], [4.82, 2.992, 6.038], [10.067, 2.229, 3.065]], "O": [[2.41, 10.158, 7.898], [5.854, 1.365, 1.784], [3.938, 1.783, 7.675], [3.998, 4.811, 6.781], [10.433, 1.127, 10.435], [8.21, 2.709, 6.258], [10.019, 9.238, 3.859], [2.987, 4.749, 3.958], [8.755, 10.088, 1.193], [10.123, 3.171, 8.981], [3.973, 8.766, 0.24], [7.301, 5.675, 7.057], [10.347, 6.245, 8.212], [6.841, 9.978, 5.011], [0.414, 0.729, 2.327], [4.867, 0.239, 10.238], [3.618, 3.492, 1.524], [7.543, 6.662, 9.396], [4.53, 8.913, 8.466], [9.373, 7.71, 6.005], [7.509, 6.418, 4.419], [2.964, 2.212, 5.243], [6.447, 0.292, 7.47], [6.368, 6.839, 0.797], [1.062, 9.081, 2.091], [6.013, 1.742, 4.558], [4.722, 7.64, 6.182], [4.215, 10.57, 5.748], [0.015, 2.362, 4.986], [8.412, 3.617, 3.678], [0.881, 3.617, 2.787], [0.702, 8.269, 7.049], [6.294, 4.447, 2.029], [2.009, 3.779, 9.798], [0.995, 1.684, 7.525], [10.875, 6.266, 4.06], [9.642, 4.907, 6.027], [2.36, 6.903, 8.819], [1.156, 4.481, 6.552], [9.076, 0.006, 6.875], [5.047, 5.542, 9.534], [4.752, 6.836, 3.336], [2.289, 6.777, 5.625], [7.589, 3.969, 10.285], [3.345, 9.219, 3.505], [6.307, 9.642, 2.431], [1.294, 10.631, 5.257], [1.483, 6.619, 1.909], [8.606, 2.286, 1.448], [6.18, 3.157, 7.795], [3.328, 0.777, 2.701], [8.45, 0.776, 3.757], [9.386, 8.794, 9.046], [3.657, 5.959, 0.944], [8.415, 7.681, 2.361], [2.323, 0.895, 10.468], [5.05, 2.844, 10.402], [7.561, 0.984, 9.738], [1.226, 9.375, 10.228], [6.944, 9.232, 10.144], [7.21, 8.666, 7.5], [5.761, 4.48, 4.899], [10.296, 7.508, 0.499]], "Sn": [[6.631, 6.45, 2.72], [8.033, 10.19, 8.556], [7.625, 0.916, 5.645], [2.28, 4.843, 2.028], [6.967, 2.651, 2.774], [8.856, 2.46, 10.379], [10.646, 7.517, 2.58], [5.586, 9.362, 6.621], [5.018, 4.6, 0.467], [6.752, 4.828, 8.735], [8.194, 9.656, 3.183], [0.174, 6.42, 6.059], [5.533, 1.619, 8.883], [2.562, 0.718, 6.568], [8.591, 7.166, 7.729], [4.166, 6.01, 5.114], [3.116, 9.988, 9.774], [7.804, 4.676, 5.318], [1.024, 2.116, 9.462], [1.577, 3.571, 4.752], [1.785, 10.527, 3.31]]}}, "structure_relaxed_by_dft": {"cubic_cell_side_angstrom": 10.902, "positions_angstrom": {"In": [[10.442, 9.563, 5.941], [0.44, 7.638, 9.411], [2.804, 8.146, 7.128], [5.347, 7.655, 9.958], [10.236, 3.077, 6.868], [2.594, 4.933, 8.251], [3.832, 1.608, 0.848], [3.264, 7.826, 1.975], [10.838, 10.33, 0.699], [8.304, 7.834, 0.16], [6.672, 10.716, 0.631], [4.936, 10.708, 3.702], [4.817, 2.988, 6.023], [10.071, 2.241, 3.061]], "O": [[2.408, 10.168, 7.896], [5.859, 1.378, 1.756], [3.922, 1.794, 7.672], [4.013, 4.807, 6.783], [10.409, 1.128, 10.43], [8.215, 2.702, 6.249], [10.023, 9.226, 3.859], [2.983, 4.764, 3.944], [8.752, 10.075, 1.188], [10.095, 3.186, 8.986], [3.963, 8.78, 0.249], [7.294, 5.676, 7.043], [10.347, 6.235, 8.212], [6.853, 9.962, 5.014], [0.413, 0.735, 2.327], [4.856, 0.241, 10.224], [3.677, 3.493, 1.574], [7.564, 6.633, 9.401], [4.528, 8.908, 8.457], [9.377, 7.708, 6.011], [7.511, 6.422, 4.419], [2.954, 2.219, 5.23], [6.442, 0.287, 7.466], [6.355, 6.821, 0.787], [1.058, 9.074, 2.086], [6.012, 1.728, 4.548], [4.729, 7.641, 6.163], [4.216, 10.576, 5.753], [0.019, 2.373, 4.98], [8.42, 3.623, 3.676], [0.881, 3.62, 2.758], [0.71, 8.273, 7.064], [6.321, 4.448, 2.03], [1.986, 3.788, 9.843], [0.987, 1.69, 7.536], [10.888, 6.273, 4.072], [9.639, 4.907, 6.031], [2.367, 6.898, 8.829], [1.169, 4.478, 6.565], [9.075, 0.002, 6.883], [5.031, 5.542, 9.507], [4.753, 6.834, 3.33], [2.292, 6.773, 5.636], [7.522, 3.939, 10.284], [3.341, 9.212, 3.512], [6.304, 9.645, 2.434], [1.291, 10.633, 5.254], [1.495, 6.605, 1.92], [8.607, 2.307, 1.448], [6.187, 3.149, 7.778], [3.322, 0.768, 2.682], [8.456, 0.776, 3.756], [9.389, 8.798, 9.065], [3.667, 5.956, 0.911], [8.409, 7.675, 2.356], [2.305, 0.903, 10.472], [4.977, 2.864, 10.353], [7.553, 0.987, 9.736], [1.221, 9.368, 10.226], [6.928, 9.218, 10.136], [7.214, 8.659, 7.503], [5.762, 4.47, 4.88], [10.294, 7.445, 0.497]], "Sn": [[6.632, 6.451, 2.719], [8.027, 10.184, 8.559], [7.627, 0.91, 5.648], [2.298, 4.828, 1.999], [6.965, 2.647, 2.781], [8.836, 2.467, 10.381], [10.654, 7.505, 2.575], [5.588, 9.359, 6.617], [5.053, 4.604, 0.464], [6.738, 4.829, 8.717], [8.197, 9.653, 3.184], [0.185, 6.41, 6.073], [5.521, 1.622, 8.871], [2.554, 0.728, 6.563], [8.589, 7.156, 7.727], [4.166, 6.007, 5.111], [3.105, 9.994, 9.773], [7.803, 4.676, 5.312], [1.005, 2.123, 9.471], [1.573, 3.592, 4.743], [1.78, 10.522, 3.306]]}}, "run_times": ["melt and quench on the learned potential PET-MAD-S 1.6, 6 runs (98 atoms): 6,487 to 17,999 s each on 4 vCPUs (AMD EPYC).", "r²SCAN+rVV10 relaxation in VASP, 6 runs (98 atoms): 391 to 2,190 s each on 16 vCPUs (AMD EPYC, Intel Xeon).", "r²SCAN response to a field in VASP, 4 runs (98 atoms): 2,115 to 4,206 s each on 16 vCPUs (AMD EPYC).", "r²SCAN+rVV10 force constants in VASP, 4 runs (98 atoms): 833 to 1,812 s each on 16 vCPUs (AMD EPYC, Intel Xeon).", "r²SCAN+rVV10 elastic constants in VASP, 6 runs (98 atoms): 1,360 to 2,869 s each on 16 vCPUs (AMD EPYC, Intel Xeon).", "HSE06 levels in VASP, 4 runs (98 atoms): 225 to 320 s each on 16 vCPUs (AMD EPYC, Intel Xeon).", "r²SCAN optical spectrum in VASP, 4 runs (98 atoms): 1,188 to 1,958 s each on 16 vCPUs (AMD EPYC, Intel Xeon)."]}